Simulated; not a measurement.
{"formula": "CdSb2O6", "space_group": "P-31m", "property": "electronic permittivity and Born charges", "method": {"name": "HSE06 perturbation theory, with the ions held, on the structure from r²SCAN", "program": "dft", "known_error": "In our tests of HSE06 on 19 crystals without moments, the electronic permittivity was typically 2% from the measured one, and at worst 35% too low."}, "notes": ["The indices and the reflectance, at normal incidence, hold well below the gap and above the vibrations, and the polarisability is by Clausius and Mossotti's relation. A single permittivity is a mean over directions, and the single index and the reflectance follow from the mean electronic permittivity. The principal indices are listed lowest first, and the birefringence is their spread.", "Tensors have x along a and y in the plane of a and b, and a Born tensor is that of the atom at its site's listed position, with a row for each direction of the field.", "The structure's stability wasn't tested in HSE06.", "The values leave out spin–orbit coupling.", "The remaining notes are on the crystal's structure and ground state.", "The gap of an oxide of Zn, Cd, In or tetravalent Sn in r²SCAN is often half the real one."], "structure": {"cell": {"a": 5.26, "c": 4.827}, "sites": [["Cd", "1a", 0, 0, 0], ["Sb", "2d", "1/3", "2/3", 0.5], ["O", "6k", 0.3657, 0, 0.2764]], "relaxed_in": "r²SCAN", "starting_structure": "a calculated one from the Materials Project"}, "values": {"electronic_permittivity": 3.65, "refractive_index": 1.91, "principal_refractive_indices": [1.806, 1.96, 1.96], "birefringence": 0.153, "reflectance_below_the_gap": 0.098, "electronic_polarisability_Å3_per_formula_unit": 12.9, "electronic_permittivity_tensor": [[3.84, 0, 0], [0, 3.84, 0], [0, 0, 3.26]], "born_charges_e": [{"site": "Cd", "mean": 2.75, "tensor": [[2.63, 0, 0], [0, 2.63, 0], [0, 0, 3.01]]}, {"site": "Sb", "mean": 4.47, "tensor": [[5.08, 0, 0], [0, 5.08, 0], [0, 0, 3.26]]}, {"site": "O", "mean": -1.95, "tensor": [[-1.77, 0, -0.46], [0, -2.49, 0], [-0.51, 0, -1.59]]}]}, "ground_state": {"method": "r²SCAN", "program": "dft", "energy_above_hull_meV_per_atom": 0, "magnetic_order": "none"}, "run_times": {"this_property": ["HSE06 single point (9 atoms, 4×4×4 k-mesh): 10 s on 16 vCPUs (AMD EPYC).", "HSE06 DFPT permittivity and Born charges with their ground state (9 atoms, 4×4×4 k-mesh, further k-points of its own for the field's response): 33 s on 16 vCPUs (AMD EPYC).", "Together these used 11 vCPU-minutes."]}}